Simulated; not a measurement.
{"formula": "C2H6Ag2N12", "space_group": "C2/c", "property": "Bader charges", "method": {"name": "r²SCAN+rVV10, with Bader's analysis of the density", "program": "our DFT code", "known_error": "In our tests on over 100 crystals, our DFT code's and VASP's mean charges of an element differed by 0.01 e in the median, and by about 0.3 e at most, in perchlorates, where our DFT code's match a calculation with all the electrons."}, "notes": ["Sites are numbered by element in the order of the structure's list, and are given only where an element's atoms differ by 0.05 e or more.", "A Bader charge is not an oxidation state: in a salt it's usually smaller, and in an alloy it also counts how the atoms share the space.", "Our own script averages the atoms' charges, and gives any maximum of the density on a bond between two like atoms of a non-metal or metalloid to those atoms."], "caution": "The crystal's structure or ground state is in some doubt; see the notes after the results.", "values": {"mean_charges_e": {"Ag": 0.67, "C": 1.49, "N": -0.57, "H": 0.42}, "charges_of_unlike_sites_e": {"N1": -1.14, "N2": -0.14, "N3": -0.68, "N4": -0.17, "N5": -0.71, "N6": -0.59}, "mean_basin_volumes_Å3": {"Ag": 19.7, "C": 5.1, "N": 12.5, "H": 3.6}}, "structure": {"cell": {"a": 18.107, "b": 3.418, "c": 14.338, "beta": 91.15}, "sites": [["Ag", "8f", 0.1671, 0.0783, 0.3429], ["C", "8f", 0.1783, 0.4224, 0.5662], ["N", "8f", 0.0555, 0.1443, 0.8781], ["N", "8f", 0.0904, 0.4069, 0.1516], ["N", "8f", 0.1047, 0.4598, 0.567], ["N", "8f", 0.1534, 0.3577, 0.1991], ["N", "8f", 0.2097, 0.4609, 0.1471], ["N", "8f", 0.2166, 0.3003, 0.4899], ["H", "8f", 0.0139, 0.0561, 0.3804], ["H", "8f", 0.0376, 0.3469, 0.831], ["H", "8f", 0.0581, 0.28, 0.9414]], "relaxed_in": "r²SCAN+rVV10", "starting_structure": "a measured one from the Crystallography Open Database"}, "ground_state": {"method": "r²SCAN+rVV10", "program": "our DFT code", "energy_above_hull_meV_per_atom": 296, "magnetic_order": "none"}, "notes_on_the_results": {"notes": ["The remaining notes are on the crystal's structure and ground state.", "Its volume ends 8% smaller than in the measured structure from which it began. The calculation leaves out thermal and zero-point expansion.", "At its size, the gap in r²SCAN+rVV10 is typically 20 to 40% too narrow, by our tests, and can be under half the real one."]}, "run_times": {"this_property": ["Our DFT code, r²SCAN+rVV10 single point with Bader charges (44 atoms, 135 k-points): 29 s on 16 vCPUs (AMD EPYC)."]}}